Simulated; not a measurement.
{"formula": "Ba8In2Sn", "space_group": "C2/m", "property": "magnetic ground state among collinear orders", "method": {"name": "r²SCAN", "program": "dft", "known_error": "On metals with no moment on V to Ni or in an f shell in our tests, it told rightly whether a magnet has a net moment or is an antiferromagnet in 4 of 7, gave moments to 7 of 18 that have no magnetic order, and made weak magnets' moments several times too large. Its competing phases and elements may have used any of our builds. Put on one zero, their energies agreed within 0.13 meV per atom in nine of ten, but about one magnetic run in fifty ended in another state."}, "notes": ["The moments are spins alone, and a site's is that within a sphere whose radius is about 0.4 of its atom's shortest bond.", "A label such as Ba1 counts that element's sites, in the structure's order.", "The values with spin–orbit coupling rest on a further run, with no atom moved and the spins started along c. All the others leave it out.", "The polarisation is averaged over about 0.1 eV."], "caution": "Some of these results are doubtful; see the notes after them.", "structure": {"cell": {"a": 21.286, "b": 6.047, "c": 8.53, "beta": 109.86}, "sites": [["Ba", "4i", 0.099, 0, 0.4369], ["Ba", "4i", 0.165, 0, 0.9513], ["Ba", "4i", 0.2975, 0, 0.7005], ["Ba", "4i", 0.4735, 0, 0.2137], ["In", "4i", 0.3178, 0, 0.3062], ["Sn", "2a", 0, 0, 0]], "relaxed_in": "r²SCAN", "starting_structure": "a calculated one from the Alexandria database"}, "values": {"magnetic_order": "ferromagnetic", "kind_of_order_is_decided_in_this_method": false, "net_moment_μB_per_formula_unit": 1.98, "magnetisation_T": 0.045, "site_moments_μB": {"Ba1": 0.12, "Ba2": 0.05, "Ba3": 0.06, "Ba4": 0.1, "In": -0.07, "Sn": -0.1}, "spin_polarisation_at_fermi_level_percent": 90, "with_spin_orbit": {"net_spin_moment_μB_per_formula_unit": 1.97}, "without_it_on_the_same_k_points": {"net_spin_moment_μB_per_formula_unit": 1.97}, "list_of_orders": [{"order": "parallel spins", "energy_meV_per_magnetic_atom": 0}, {"order": "no moments", "energy_meV_per_magnetic_atom": 18.4}]}, "ground_state": {"method": "r²SCAN", "program": "dft", "energy_above_hull_meV_per_atom": 23}, "notes_on_the_results": {"notes": ["A rougher run with slight opposed spins ended close enough in energy to parallel spins that those may not be the lowest, so the kind of order isn't decided.", "By their coarse meshes of k-points, the list's energies can be several meV off.", "DFT often gives a metal weak moments that the real one lacks, so this one's may not be real.", "This is the lowest state found from seven collinear starts. The list's distances and energies, per magnetic atom, are from rougher runs with fewer k-points, on the structure relaxed from parallel spins. With the two compared states relaxed and with the full k-points, the best other state lies 17.1 meV per magnetic atom higher. One rougher run, whose opposed spins are slight within the atomic spheres, ended 4.8 meV per magnetic atom above parallel spins, and isn't counted among the other states. So parallel spins may lead by less or not at all. The atoms that count as magnetic here are 3/4 of the Ba, all of the In and all of the Sn.", "The minority spin has a gap of 0.15 eV, with the Fermi level within 0.05 eV of its upper edge."]}}